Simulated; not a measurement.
{"formula": "CuGePS", "space_group": "R3m", "property": "point defect", "of": {"defect": "Mg on Cu's site"}, "method": {"name": "HSE06 supercell at one k-point, with the atoms held where r²SCAN left them after a search in PBEsol, and corrected for its size", "program": "VASP 6.6.1, with our DFT code for the band gap and the permittivities, and pydefect 0.10.1 for the correction", "known_error": "Twenty donors' levels were 0.13 eV from measured ones on average, but the eight deeper than 0.1 eV were 0.3 off and the worst 1.2; those tests had no host whose gap r²SCAN closes."}, "notes": ["A shallow level's depth isn't the hybrid's own, since the model takes its mass and permittivity from the study in r²SCAN.", "The remaining notes are on the crystal's structure and ground state.", "r²SCAN puts Cu's and Ag's filled d levels too high, so such a compound's gap is typically 0.6 to 1.1 eV too narrow, and can close."], "caution": "Some of these results are doubtful; see the notes after them.", "structure": {"cell": {"a": 3.747, "c": 18.463}, "sites": [["Cu", "3a", 0, 0, 0], ["Ge", "3a", 0, 0, 0.4928], ["P", "3a", 0, 0, 0.8798], ["S", "3a", 0, 0, 0.3731]], "relaxed_in": "r²SCAN", "starting_structure": "a calculated one, made by putting other elements into a structure from the Materials Project or the Crystallography Open Database and relaxing it with the learned potential PET-OMat"}, "values": {"host_band_gap_eV": 0.64, "stable_charges": [1, 0], "transition_levels": [{"charges": "+1/0", "above_valence_band_eV": 0.62, "below_conduction_band_eV": 0.03, "kind": "shallow donor"}]}, "ground_state": {"method": "r²SCAN", "program": "our DFT code", "energy_above_hull_meV_per_atom": 0, "magnetic_order": "none"}, "notes_on_the_results": {"notes": ["Charges from +1 to −1 were calculated, in a supercell of 48 atoms whose images lie 9.9 Å apart. There, at one mean-value k-point, away from Γ, VASP relaxed nine defect structures with PBEsol, and then, with r²SCAN, the best at each charge that the defect held. A relaxation stops, often at its first step in the second functional, once it is predicted to gain under 4 meV more in the first or 8 meV in the second, and that gain is counted. One that runs out of steps may have up to 50 meV left. The size correction (after Kumagai and Oba) uses a static permittivity of 11.7 to 13.2 by axis, from our DFT code's perturbation theory with r²SCAN. That functional gives this crystal next to no gap, so the permittivity is a rough one, from a coarse k-mesh that avoids the points of high symmetry.", "VASP then ran HSE06 on two of the defect's structures and on the perfect cell, with the atoms held. Those are the states that were stable in r²SCAN or might become so, and the hybrid hasn't tested any other charge. The valence-band top is the perfect cell's highest level, moved by r²SCAN's step from its k-point to the true top, and the gap of 0.6 eV is HSE06's by our DFT code.", "As the Fermi level rises through the gap, the defect's charge goes from +1 to 0. (+1/0) is shallow: no deeper state of its electron was found, and a hydrogen-like model with a calculated band mass of 0.27 free-electron masses binds it by roughly 0.025 eV. No negative state was found to be stable in the gap.", "Counting from the valence-band top, the study from r²SCAN's energies, in the same gap, has (+1/0) shallow, about 0.025 eV from the conduction-band bottom by a hydrogen-like model.", "At a charge of +1, it has 3 S at 2.37 Å and 1 P at 2.51 Å, where Cu had 1 P at 2.22 Å and 3 S at 2.28 Å.", "In HSE06 some of the charge is in a band at a charge of 0, so that state is left out.", "At a charge of −1 the extra electrons spread widely from each of the search's usual starting structures that settled in PBEsol, whose conduction band lies too low. So four distorted starting structures were relaxed again at a k-point where that band lies 0.54 eV higher. The lowest structure that kept those electrons localised was relaxed in r²SCAN at the usual k-point, but gave no such state there. A DX centre isn't ruled out.", "These further numbers aren't settled. A state at a charge of 0 isn't counted, since some of the charge is in a band. If it is counted, then by HSE06's own states, at +1 and 0, (+1/0) lies 0.06 eV inside the conduction band. The energy of so spread an electron depends on the cell. At its one k-point, the perfect crystal's lowest empty level lies 0.44 eV above the conduction-band bottom, and the electron gains up to 0.15 eV by exchange with itself.", "With so narrow a gap in r²SCAN the bands are far from parabolic, so the band mass is rough, and so is a shallow level's depth. Only the nearest neighbours are listed, so longer bonds may be left out."]}, "run_times": {"this_property": ["Our DFT code, r²SCAN single point, 2 runs (4 atoms): 5 s (108 k-points) and 19 s (2,916 k-points) on 4 vCPUs (AMD EPYC).", "Our DFT code, HSE06 single point with band energies, 2 runs (4 atoms, 196 k-points): 21 s (bands at 1 k-point) and 25 s (bands at 3 k-points) on 16 vCPUs (AMD EPYC).", "Our DFT code, HSE06 single point (4 atoms, 196 k-points): 13 s on 16 vCPUs (AMD EPYC).", "Our DFT code, r²SCAN single point with band energies (4 atoms, 256 k-points, bands at 4 k-points): 6 s on 4 vCPUs (AMD EPYC).", "Our DFT code, r²SCAN DFPT permittivity and Born charges with their ground state (4 atoms, 108 k-points): 81 s on 4 vCPUs (AMD EPYC).", "Our DFT code, r²SCAN DFPT Γ-point phonons with their ground state (4 atoms, 108 k-points): 3.5 min on 4 vCPUs (AMD EPYC).", "pydefect, finite-size charge corrections, 10 runs: 2 to 3 s each on 4 vCPUs, summing to 23 s.", "Its runs, timed or not, include those on the perfect crystal, and the semilocal search for the defect's structures."]}}